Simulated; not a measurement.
{"formula": "Sc4MnZn", "space_group": "P-1", "property": "electric field gradients and quadrupole couplings", "method": {"name": "r²SCAN", "program": "dft", "known_error": "In our tests on 74 crystals, none a known magnet or with a U, 83 quadrupole couplings lay typically 10% from the measured ones, but small ones can be far off, and in four salts with nearly degenerate d orbitals Fe's Mössbauer splittings were mostly 1.6 to 3 times too large."}, "notes": ["The gradients are for atoms at rest. Vzz is the tensor's principal value of largest size. A coupling is the size of eQVzz/h, for the isotope's tabulated quadrupole moment Q (Stone, IAEA, INDC(NDS)-0833, 2021). A site's number counts its element's sites in the structure's order.", "The gradients are those of the magnetic state, whose order, uneven filling of the orbitals or slight distortion can give a site a gradient or an asymmetry that the structure's symmetry forbids. Where it makes a site's atoms differ, the largest is given. An NQR line leaves out the hyperfine field of that order, which would split it.", "The remaining notes are on the crystal's structure and ground state.", "r²SCAN can give a metal moments that are too large, or that the real one lacks, and can choose the wrong order."], "caution": "Some of these results are doubtful; see the notes after them.", "values": {"sites": {"Sc1": {"Vzz_1e21_V_per_m2": 2.32, "asymmetry": 0.72, "Vzz_axis": "at 81° to its shortest bond (to Zn)", "isotope": "45Sc", "quadrupole_coupling_size_MHz": 12.3, "highest_NQR_line_MHz": 2.5}, "Sc2": {"Vzz_1e21_V_per_m2": -1.12, "asymmetry": 0.14, "Vzz_axis": "at 22° to its shortest bond (to Zn)", "isotope": "45Sc", "quadrupole_coupling_size_MHz": 5.97, "highest_NQR_line_MHz": 1.28}, "Sc3": {"Vzz_1e21_V_per_m2": -0.33, "asymmetry": 0.47, "Vzz_axis": "at 48° to its shortest bond (to Mn)", "isotope": "45Sc", "quadrupole_coupling_size_MHz": 1.74, "highest_NQR_line_MHz": 0.364}, "Sc4": {"Vzz_1e21_V_per_m2": 1.56, "asymmetry": 0.6, "Vzz_axis": "at 86° to its shortest bond (to Zn)", "isotope": "45Sc", "quadrupole_coupling_size_MHz": 8.3, "highest_NQR_line_MHz": 1.71}, "Mn": {"Vzz_1e21_V_per_m2": -1.44, "asymmetry": 0.57, "isotope": "55Mn", "quadrupole_coupling_size_MHz": 11.5, "highest_NQR_line_MHz": 3.26}, "Zn": {"Vzz_1e21_V_per_m2": -1.78, "asymmetry": 0.55, "isotope": "67Zn", "quadrupole_coupling_size_MHz": 5.24, "highest_NQR_line_MHz": 1.49}}}, "structure": {"cell": {"a": 6.091, "b": 6.104, "c": 7.395, "alpha": 104.81, "beta": 96.78, "gamma": 105.14}, "sites": [["Sc", "2i", 0.0334, 0.3571, 0.3018], ["Sc", "2i", 0.1247, 0.8698, 0.317], ["Sc", "2i", 0.3013, 0.114, 0.0005], ["Sc", "2i", 0.422, 0.3718, 0.6695], ["Mn", "2i", 0.2319, 0.554, 0.9972], ["Zn", "2i", 0.4101, 0.8496, 0.6485]], "relaxed_in": "r²SCAN", "starting_structure": "a guess, made by putting other elements into a known structure and scaling its cell"}, "ground_state": {"method": "r²SCAN", "program": "dft", "energy_above_hull_meV_per_atom": 67, "magnetic_order": "antiferromagnetic"}, "notes_on_the_results": {"notes": ["At Mn and Zn, a coarser mesh of k-points may change the gradient by up to a quarter, or by 0.04 × 10²¹ V/m² where it is small.", "The remaining notes are on the crystal's structure and ground state.", "The crystal's relaxation began in space group C2/c with 12 atoms in the primitive cell, and didn't keep that symmetry."]}, "run_times": {"this_property": ["r²SCAN single point with electric field gradients, 2 runs (24 atoms, spin-polarised): 7.3 min (192 k-points) and 17 min (396 k-points) on 16 vCPUs (Intel Xeon)."]}}